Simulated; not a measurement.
{"material": "amorphous SiO₂/largely crystalline HfO₂ with an oxide layer of 75% Ba and 25% Lu", "family": "dipole layers between amorphous silica and largely crystalline hafnia", "design": {"dopant": "Ba", "codopant": "Lu", "share": 25}, "added_cations_1e14_per_cm2": {"Ba": 5.44, "Lu": 1.81}, "method": "Learned potentials made this structure. NEP89 quenched the two films, and PET-MAD relaxed them, and then, with every mass set to 25 u, melted the middle of the stack at 5000 K, held it at 3200 K for 4.5 ps, cooled it to 1400 K in 9 ps and then to 100 K, and relaxed it. r²SCAN at 500 eV (PAW, Γ point, dipole correction) then relaxed it for up to 12 steps, towards 0.12 eV/Å. Atoms tagged 0 stayed where the potentials put them, and those tagged 2 moved as one body. The undoped stacks' and crystalline oxides' values were calculated beforehand in the DFT code, with the same PAW files. A threshold shift is the vacuum step of a blank, which is the same stack with a layer of HfO₂, less this stack's.", "check_against_measurements": "This method missed its check: for six elements, differences between mean shifts were 0.32 V off, where 0.25 was allowed and predicting no change gives 0.44. That supports a large change's direction, and not its size. The other quantities are unchecked. No measured shift was compared for Ba. No measured shift was compared for Lu.", "limits": "There is no silicon channel, gate metal or fixed charge, and the layer was put at the interface by hand. The potentials have no explicit long-range electrostatics. PET-MAD's energies favour large dipoles more than r²SCAN's do, so it probably exaggerates differences between layers. The slab's free faces can set its gap. The melt's height is fixed by an assumed volume for each oxide, which the added thickness mostly repeats.", "note": "This is one small glass. Its step scatters from glass to glass by 0.6 to 1.2 V, depending on the layer, so only the mean of many is a prediction. A state's shares are as the DFT code divides it among the atoms, and another division would give other shares.", "zero_of_the_shifts": "The blank only adds HfO₂ to HfO₂, which should shift nothing, yet its vacuum step lies 0.26 ± 0.05 V from that of the stack with no layer, for an unknown cause. So the zero of these shifts is unsure by about that much, and those from the blank were mostly more negative than the measured ones.", "threshold_shift_of_all_cells_V": {"mean": -1.091, "standard_error": 0.083, "cells": 128, "mean_from_the_stack_with_no_layer": -0.827}, "r2SCAN": {"vacuum_step_hafnia_less_silica_eV": -0.734, "slab_gap_eV": 3.783, "highest_filled_state_shares": {"Si": 0.0, "O": 0.92, "Hf": 0.02, "Ba": 0.04, "Lu": 0.02}, "lowest_empty_state_shares": {"Si": 0.0, "O": 0.4, "Hf": 0.6, "Ba": 0.0, "Lu": 0.0}, "threshold_shift_V": -0.639, "largest_force_left_eV_per_angstrom": 0.112, "dopants": {"Ba": {"effective_coordination_number": 5.09, "oxygen_bond_angstrom": 2.68, "share_of_its_oxygens_on_Si": 0.58, "share_of_its_oxygens_on_Hf": 0.46}, "Lu": {"effective_coordination_number": 5.41, "oxygen_bond_angstrom": 2.202, "share_of_its_oxygens_on_Si": 0.17, "share_of_its_oxygens_on_Hf": 0.92}}, "Si_O_Si_bridges": 43, "oxygens_on_one_Si": 10, "O_O_bonds": 0}, "structure_from_the_learned_potentials": {"cell_angstrom": [10.5, 10.5, 30.0], "elements": "Si Si Si O Si O Si O O O O Si Si Si Si O O Si O Si Si O O Si O Si O O Si O O Si O Si O Si Si O Si Si Si O O O O O O O O Si O O O O Si O O O O O O O O O O O O O O O O O O Hf Hf O O O O O O O O O Hf O O O O O O O O Hf O O O Hf O Hf O O Hf O Hf Hf Hf O O O Hf O O Hf Hf O O Hf O O Hf Hf O O O Hf Hf O O Hf Hf O Hf O O O O Hf Hf O O Hf O O Ba Ba O O O O Lu O O Ba Ba Lu Ba O O Ba O", "tags": "10111100011101110101110110100110100001000111000001010100100100000101011121111211211122212221211122121122112222222211222211212111121121211212122111111111111111111", "positions_angstrom": [[3.252, 7.127, 11.612], [4.583, 10.281, 6.42], [5.741, 5.828, 11.363], [0.121, 9.204, 10.168], [8.985, 1.226, 13.216], [8.39, 3.996, 10.354], [7.96, 3.932, 8.806], [3.571, 0.845, 5.663], [2.392, 4.998, 7.925], [4.927, 0.365, 13.813], [5.892, 6.799, 10.005], [8.625, 6.592, 12.408], [2.43, 1.911, 6.18], [5.885, 1.602, 13.307], [4.613, 2.976, 10.757], [3.409, 0.612, 10.214], [4.439, 0.126, 8.023], [1.592, 2.546, 11.45], [9.932, 1.533, 7.679], [9.505, 3.894, 11.532], [10.214, 0.155, 10.787], [3.299, 9.456, 15.328], [4.771, 2.489, 9.201], [4.651, 10.394, 15.399], [5.512, 4.307, 10.887], [3.667, 1.329, 8.825], [3.035, 6.423, 10.103], [2.744, 3.464, 5.751], [8.448, 7.494, 6.977], [9.749, 0.036, 12.338], [5.818, 2.841, 14.31], [3.612, 7.319, 6.708], [2.111, 7.281, 12.725], [7.721, 10.218, 6.239], [0.664, 5.128, 6.059], [2.115, 6.365, 8.756], [6.062, 6.389, 8.446], [0.934, 1.195, 10.669], [2.249, 4.91, 6.3], [8.604, 1.15, 8.533], [9.87, 1.815, 6.075], [3.027, 3.199, 10.995], [9.036, 7.318, 10.956], [8.765, 7.34, 13.787], [9.361, 3.34, 5.738], [0.924, 1.578, 5.61], [7.606, 2.42, 8.348], [9.434, 7.773, 8.255], [8.337, 8.736, 5.937], [10.058, 7.7, 9.755], [4.711, 6.505, 7.586], [1.699, 2.13, 12.973], [7.852, 10.403, 7.852], [9.59, 1.309, 14.665], [9.651, 4.77, 6.481], [9.295, 4.494, 8.054], [0.662, 6.564, 9.47], [6.132, 10.405, 5.894], [3.072, 6.178, 5.651], [9.101, 2.626, 12.425], [4.128, 8.732, 6.121], [7.008, 7.414, 7.671], [8.808, 6.131, 6.147], [6.715, 4.896, 8.436], [2.352, 7.602, 7.717], [9.486, 5.197, 12.471], [8.712, 0.802, 5.496], [3.914, 8.577, 11.342], [2.51, 1.845, 7.807], [8.877, 0.732, 10.042], [4.469, 6.21, 12.257], [0.517, 3.698, 11.012], [8.597, 1.69, 24.431], [3.15, 7.048, 20.364], [8.332, 10.405, 20.335], [1.949, 8.672, 20.624], [4.526, 3.307, 18.719], [8.567, 3.44, 22.476], [6.881, 10.315, 18.794], [1.558, 6.58, 19.278], [0.913, 8.676, 24.504], [7.139, 8.648, 20.63], [9.549, 3.349, 18.756], [9.699, 5.211, 20.764], [4.722, 5.178, 22.961], [8.601, 8.682, 24.44], [8.564, 10.429, 22.484], [1.199, 8.633, 17.217], [5.842, 3.431, 22.664], [3.352, 1.682, 24.443], [8.57, 6.94, 22.475], [1.001, 1.586, 17.198], [0.597, 6.934, 22.675], [3.255, 3.316, 20.316], [1.618, 3.731, 19.198], [9.682, 1.66, 20.839], [3.353, 8.673, 24.431], [7.311, 6.931, 24.057], [4.49, 1.628, 20.792], [9.977, 5.186, 22.962], [1.979, 1.72, 20.617], [6.089, 4.914, 16.719], [7.306, 3.436, 24.057], [3.318, 6.911, 22.483], [8.273, 6.927, 20.27], [3.034, 10.442, 20.439], [9.977, 8.681, 22.974], [3.312, 10.435, 22.486], [3.313, 3.422, 22.477], [3.351, 5.169, 24.437], [9.978, 1.683, 22.969], [0.91, 1.684, 24.499], [0.908, 5.184, 24.495], [7.309, 10.433, 24.065], [5.718, 8.691, 19.135], [6.437, 2.162, 17.259], [0.59, 3.433, 22.678], [2.062, 10.429, 24.074], [6.162, 8.679, 24.488], [0.591, 10.431, 22.691], [8.416, 3.466, 20.401], [5.012, 3.314, 16.101], [6.156, 5.182, 24.486], [4.301, 7.171, 18.72], [8.598, 5.19, 24.428], [0.222, 5.17, 18.668], [5.654, 1.504, 18.892], [4.488, 8.717, 20.823], [7.182, 1.862, 20.204], [2.061, 6.925, 24.068], [0.508, 8.585, 19.082], [1.567, 10.439, 19.059], [4.721, 1.683, 22.967], [9.656, 8.664, 20.805], [6.159, 1.688, 24.49], [9.608, 10.398, 18.812], [6.911, 7.153, 18.602], [4.729, 8.677, 22.964], [0.512, 1.778, 19.125], [5.836, 10.432, 22.68], [7.176, 5.044, 20.113], [2.061, 3.429, 24.066], [5.843, 6.928, 22.666], [4.118, 5.193, 20.716], [1.051, 3.174, 15.212], [2.4, 10.048, 12.682], [9.553, 7.004, 18.716], [5.89, 9.701, 16.122], [0.166, 5.3, 16.744], [5.364, 1.916, 11.784], [2.355, 10.461, 17.07], [4.225, 10.378, 18.734], [3.367, 4.297, 15.817], [5.696, 9.81, 10.431], [8.237, 6.392, 16.076], [5.573, 5.372, 18.683], [8.184, 0.374, 16.503], [4.051, 1.265, 16.155], [7.075, 6.091, 12.197], [2.405, 6.836, 15.451], [7.362, 0.896, 13.198]]}, "structure_after_r2SCAN": {"cell_angstrom": [10.5, 10.5, 30.0], "elements": "Si Si Si O Si O Si O O O O Si Si Si Si O O Si O Si Si O O Si O Si O O Si O O Si O Si O Si Si O Si Si Si O O O O O O O O Si O O O O Si O O O O O O O O O O O O O O O O O O Hf Hf O O O O O O O O O Hf O O O O O O O O Hf O O O Hf O Hf O O Hf O Hf Hf Hf O O O Hf O O Hf Hf O O Hf O O Hf Hf O O O Hf Hf O O Hf Hf O Hf O O O O Hf Hf O O Hf O O Ba Ba O O O O Lu O O Ba Ba Lu Ba O O Ba O", "tags": "10111100011101110101110110100110100001000111000001010100100100000101011121111211211122212221211122121122112222222211222211212111121121211212122111111111111111111", "positions_angstrom": [[3.262, 7.111, 11.576], [4.583, 10.281, 6.42], [5.741, 5.791, 11.369], [0.138, 9.205, 10.142], [8.996, 1.23, 13.144], [8.39, 3.997, 10.355], [7.96, 3.932, 8.806], [3.571, 0.845, 5.663], [2.392, 4.998, 7.925], [5.066, 0.243, 13.858], [5.891, 6.763, 10.011], [8.617, 6.63, 12.339], [2.43, 1.911, 6.18], [5.858, 1.552, 13.247], [4.604, 2.947, 10.759], [3.371, 0.608, 10.199], [4.439, 0.126, 8.023], [1.589, 2.542, 11.382], [9.932, 1.533, 7.679], [9.528, 3.932, 11.507], [10.222, 0.164, 10.732], [3.051, 9.539, 15.108], [4.771, 2.489, 9.201], [4.429, 10.371, 15.353], [5.533, 4.251, 10.938], [3.667, 1.329, 8.825], [3.064, 6.407, 10.071], [2.744, 3.464, 5.751], [8.448, 7.494, 6.977], [9.775, 0.053, 12.282], [5.7, 2.846, 14.148], [3.612, 7.319, 6.708], [2.063, 7.272, 12.616], [7.721, 10.218, 6.239], [0.664, 5.128, 6.059], [2.115, 6.365, 8.756], [6.062, 6.389, 8.446], [0.898, 1.237, 10.553], [2.249, 4.91, 6.3], [8.604, 1.15, 8.533], [9.87, 1.815, 6.075], [3.024, 3.213, 10.961], [8.988, 7.313, 10.87], [8.742, 7.498, 13.637], [9.361, 3.34, 5.738], [0.924, 1.578, 5.61], [7.606, 2.42, 8.348], [9.434, 7.773, 8.255], [8.337, 8.736, 5.937], [10.069, 7.705, 9.734], [4.711, 6.505, 7.586], [1.67, 2.075, 12.887], [7.852, 10.403, 7.852], [9.544, 1.273, 14.611], [9.651, 4.77, 6.481], [9.295, 4.494, 8.054], [0.67, 6.566, 9.476], [6.132, 10.405, 5.894], [3.072, 6.178, 5.651], [9.164, 2.676, 12.44], [4.128, 8.732, 6.121], [7.008, 7.414, 7.671], [8.808, 6.131, 6.147], [6.715, 4.896, 8.436], [2.352, 7.602, 7.717], [9.51, 5.248, 12.438], [8.712, 0.802, 5.496], [3.949, 8.55, 11.318], [2.51, 1.845, 7.807], [8.854, 0.719, 10.037], [4.463, 6.19, 12.243], [0.532, 3.73, 10.976], [8.157, 1.898, 24.022], [2.773, 7.273, 19.948], [7.91, 10.611, 19.95], [1.54, 8.859, 20.246], [4.108, 3.495, 18.277], [8.126, 3.649, 22.067], [6.476, 10.573, 18.463], [1.16, 6.812, 18.865], [0.472, 8.884, 24.095], [6.719, 8.836, 20.136], [9.147, 3.554, 18.363], [9.284, 5.414, 20.368], [4.281, 5.387, 22.552], [8.16, 8.891, 24.031], [8.124, 10.638, 22.075], [0.757, 8.868, 16.838], [5.401, 3.64, 22.255], [2.911, 1.891, 24.034], [8.13, 7.149, 22.066], [0.75, 1.895, 16.887], [0.156, 7.143, 22.266], [2.854, 3.524, 19.912], [1.212, 3.985, 18.877], [9.27, 1.881, 20.454], [2.912, 8.882, 24.022], [6.87, 7.14, 23.648], [4.075, 1.842, 20.399], [9.537, 5.395, 22.553], [1.585, 1.928, 20.212], [5.699, 5.085, 16.358], [6.865, 3.644, 23.648], [2.878, 7.12, 22.074], [7.825, 7.14, 19.858], [2.623, 10.626, 20.038], [9.537, 8.89, 22.565], [2.871, 10.644, 22.077], [2.872, 3.631, 22.068], [2.91, 5.378, 24.028], [9.537, 1.892, 22.56], [0.47, 1.893, 24.09], [0.467, 5.393, 24.086], [6.868, 10.642, 23.656], [5.305, 8.902, 18.528], [6.183, 2.388, 17.0], [0.149, 3.642, 22.269], [1.622, 10.638, 23.665], [5.721, 8.888, 24.079], [0.15, 10.64, 22.282], [7.997, 3.666, 20.001], [4.696, 3.442, 15.828], [5.716, 5.391, 24.077], [3.86, 7.363, 18.243], [8.157, 5.399, 24.018], [-0.181, 5.376, 18.332], [5.255, 1.71, 18.557], [4.084, 8.91, 20.366], [6.752, 2.082, 19.892], [1.62, 7.134, 23.658], [0.106, 8.764, 18.715], [1.123, 10.626, 18.697], [4.28, 1.892, 22.558], [9.238, 8.885, 20.397], [5.718, 1.897, 24.081], [9.183, 10.668, 18.42], [6.503, 7.316, 18.146], [4.288, 8.886, 22.555], [0.116, 1.995, 18.762], [5.396, 10.641, 22.271], [6.766, 5.249, 19.706], [1.621, 3.638, 23.656], [5.402, 7.137, 22.257], [3.725, 5.405, 20.297], [0.689, 3.433, 14.876], [2.328, 10.007, 12.564], [9.134, 7.209, 18.322], [5.445, 9.531, 16.295], [-0.177, 5.493, 16.406], [5.296, 1.798, 11.731], [1.941, 10.673, 16.718], [3.784, 10.597, 18.347], [3.028, 4.352, 15.474], [5.706, 9.786, 10.382], [7.876, 6.542, 15.835], [5.147, 5.574, 18.3], [7.822, 0.548, 16.249], [3.88, 1.313, 15.956], [7.082, 6.055, 12.197], [2.084, 6.93, 15.36], [7.372, 0.933, 13.082]]}, "run_times": ["melt and quench of 2 cells with the learned potential PET-MAD, 64 runs (161 atoms): 1,954 to 5,116 s each on 4 vCPUs (AMD EPYC, Intel Xeon).", "r²SCAN relaxation, 128 runs (161 atoms): 110 to 1,022 s each on 16 vCPUs (AMD EPYC, Intel Xeon).", "HSE06 single point, 4 runs (161 atoms): 421 to 685 s each on 16 vCPUs (AMD EPYC, Intel Xeon)."]}